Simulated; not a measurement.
{"formula": "FeBr2·4H2O", "space_group": "P2_1/c", "property": "orbital make-up of the electronic states", "method": {"name": "r²SCAN+U+rVV10 (U = 2.5 eV on Fe), with Löwdin's projections of the states", "program": "our DFT code", "known_error": "In our tests on eleven compounds of Cr to Ni, VASP's U, which acts on other orbitals than our DFT code's, gave the d states 1 to 9 points more of the valence edge, in one made the lowest empty state another band's, and moved the d states' centre up by up to 0.4 eV and the anion's p down by up to 0.6 in the five where those were compared, while another choice of orbitals often changes a share by 10 to 60% of itself."}, "notes": ["Our DFT code projects the states on free atoms' orbitals, made orthogonal by Löwdin's method, and our own script averages over energy, so counts and shares are approximate.", "A shell's centre is the mean energy of the middle 80% of its filled states, over all its element's atoms, and its marks are the means around their 10% and 90% points. Its count includes its share of the bonds, so a formally empty shell has one too.", "What a shell has below the lowest energy that is counted, as in the 2s bands of N, O and F, is left out, so its count can be short.", "Energies are from the valence-band top, and states are counted down to −12 eV. A shell may have gaps between its marks, so its centre is a mean and needn't be a level. Weight in a distant band can pull a mark far out, and the centre too.", "The U lowers the filled states of the shell that it acts on and raises the empty ones, so these figures depend on its size.", "The shares of the highest filled and the lowest empty state are means over any states that are degenerate with them. Those within 0.3 eV can differ, since a flatter band nearby can outweigh that state.", "The rest of the states lies in shells that aren't named, such as most elements' outer s, or in no orbital, as between the atoms. Most metals' empty p shells aren't projected on, so their neighbours' counts and shares take in part of that weight.", "These states are calculated without spin–orbit coupling, which would split Br 4p.", "The remaining notes are on the crystal's structure and ground state.", "In our tests on oxides, the gap in r²SCAN with a U missed measured ones by 0.5 eV on average, and was about as often too wide as too narrow.", "r²SCAN+U+rVV10 can choose the wrong magnetic order, or give one to a crystal that really has none."], "caution": "The crystal's structure or ground state is in some doubt; see the notes after the results.", "structure": {"cell": {"a": 6.114, "b": 6.973, "c": 8.609, "beta": 110.57}, "sites": [["Fe", "2a", 0, 0, 0], ["O", "4e", 0.0006, 0.0002, 0.246], ["O", "4e", 0.2351, 0.2263, 0.0582], ["H", "4e", 0.1076, 0.5681, 0.213], ["H", "4e", 0.1099, 0.5671, 0.8409], ["H", "4e", 0.3406, 0.2341, 0.9954], ["H", "4e", 0.3402, 0.2343, 0.1738], ["Br", "4e", 0.3405, 0.7373, 0.0848]], "relaxed_in": "r²SCAN+U+rVV10 (U = 2.5 eV on Fe)", "starting_structure": "a calculated one from the Materials Project"}, "values": {"filled_shells": {"Fe 3d": {"electrons_per_atom": 6.2, "centre_eV": -3.18, "lower_mark_eV": -6.0, "upper_mark_eV": -0.3}, "O 2p": {"electrons_per_atom": 5.0, "centre_eV": -5.76, "lower_mark_eV": -8.9, "upper_mark_eV": -2.6}, "H 1s": {"electrons_per_atom": 0.4, "centre_eV": -8.34, "lower_mark_eV": -9.0, "upper_mark_eV": -4.3}, "Br 4p": {"electrons_per_atom": 5.6, "centre_eV": -1.98, "lower_mark_eV": -3.2, "upper_mark_eV": -1.3}}, "shares_within_0.3_eV_of_the_valence_band_top_percent": {"Fe 3d": 89, "Br 4p": 9, "H 1s": 1, "O 2p": 1, "the rest": 1}, "shares_within_0.3_eV_of_the_conduction_band_bottom_percent": {"Fe 3d": 94, "O 2p": 2, "H 1s": 1, "the rest": 2}, "shares_of_the_highest_filled_state_percent": {"Fe 3d": 81, "Br 4p": 17, "O 2p": 1, "the rest": 1}, "shares_of_the_lowest_empty_state_percent": {"Fe 3d": 45, "H 1s": 24, "O 2p": 1, "the rest": 30}, "other_spins_edge_below_the_valence_band_top_eV": 0.81, "other_spins_edge_above_the_conduction_band_bottom_eV": 0.0, "top_and_bottom_have_opposite_spins": false}, "ground_state": {"method": "r²SCAN+U+rVV10", "program": "our DFT code", "energy_above_hull_meV_per_atom": 0, "magnetic_order": "ferromagnetic", "kind_of_order_is_decided_in_this_method": false}, "notes_on_the_results": {"notes": ["The remaining notes are on the crystal's structure and ground state.", "The magnetic order is undecided, since the lowest states are too close to rank with confidence.", "The gap depends on the order: in r²SCAN+U+rVV10 and on the same k-points, another state, with opposed spins and no net moment, has a gap that is 0.06 eV wider.", "The electrons with a U may settle in several states, and this is the lowest that a search found in this cell."]}, "run_times": {"this_property": ["Our DFT code, r²SCAN+U+rVV10 single point with density of states (30 atoms, 60 k-points, 560-point k-mesh for the density of states, spin-polarised): 61 s on 16 vCPUs (AMD EPYC)."]}}